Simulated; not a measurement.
{"formula": "Sr3UO2(TeO3)4", "space_group": "C2/c", "property": "electric field gradients and quadrupole couplings", "method": {"name": "r²SCAN", "program": "dft", "known_error": "In our tests on 74 crystals, 83 quadrupole couplings of various elements lay typically 10% from the measured ones, and within 25% four times in five, though small ones can be far off."}, "notes": ["The gradients are for atoms at rest. Vzz is the tensor's principal value of largest size. A coupling is the size of eQVzz/h, for the isotope's tabulated quadrupole moment Q (Stone, IAEA, INDC(NDS)-0833, 2021). A site's number counts its element's sites in the structure's order. The gradients are calculated with harder PAW data than usual, which can change the gradients at elements other than U by about a tenth.", "Spin–orbit coupling is left out, which can move the gradients at and beside U and Te. In our tests it moved some heavy elements' by next to nothing, and Bi's in Bi₂Se₃ by over half.", "The remaining notes are on the crystal's structure and ground state.", "Where empty 5f levels set the gap, that in r²SCAN can be far narrower than a hybrid functional's, and we haven't tested it against measurement.", "With spin–orbit coupling a gap in r²SCAN is usually too narrow, so it needn't be nearer the real one than the gap without."], "caution": "Some of these results are doubtful; see the notes after them.", "values": {"sites": {"Sr1": {"Vzz_1e21_V_per_m2": -3.96, "asymmetry": 0.37, "isotope": "87Sr", "quadrupole_coupling_size_MHz": 29.2, "highest_NQR_line_MHz": 4.81}, "Sr2": {"Vzz_1e21_V_per_m2": -7.29, "asymmetry": 0.39, "isotope": "87Sr", "quadrupole_coupling_size_MHz": 53.7, "highest_NQR_line_MHz": 8.85}, "U": {"Vzz_1e21_V_per_m2": 79.4, "asymmetry": 0.07, "Vzz_axis": "towards a neighbouring O"}, "Te1": {"Vzz_1e21_V_per_m2": -48.0, "asymmetry": 0.12}, "Te2": {"Vzz_1e21_V_per_m2": -49.7, "asymmetry": 0.22}, "O1": {"Vzz_1e21_V_per_m2": 10.3, "asymmetry": 0.06, "isotope": "17O", "quadrupole_coupling_size_MHz": 6.36, "highest_NQR_line_MHz": 1.91}, "O2": {"Vzz_1e21_V_per_m2": 10.1, "asymmetry": 0.31, "isotope": "17O", "quadrupole_coupling_size_MHz": 6.24, "highest_NQR_line_MHz": 1.84}, "O3": {"Vzz_1e21_V_per_m2": 9.61, "asymmetry": 0.27, "isotope": "17O", "quadrupole_coupling_size_MHz": 5.95, "highest_NQR_line_MHz": 1.76}, "O4": {"Vzz_1e21_V_per_m2": 11.1, "asymmetry": 0.14, "isotope": "17O", "quadrupole_coupling_size_MHz": 6.85, "highest_NQR_line_MHz": 2.05}, "O5": {"Vzz_1e21_V_per_m2": 9.39, "asymmetry": 0.14, "isotope": "17O", "quadrupole_coupling_size_MHz": 5.81, "highest_NQR_line_MHz": 1.74}, "O6": {"Vzz_1e21_V_per_m2": 1.18, "asymmetry": 1.0, "isotope": "17O", "quadrupole_coupling_size_MHz": 0.73, "highest_NQR_line_MHz": 0.193}, "O7": {"Vzz_1e21_V_per_m2": 10.2, "asymmetry": 0.31, "isotope": "17O", "quadrupole_coupling_size_MHz": 6.32, "highest_NQR_line_MHz": 1.86}}}, "structure": {"cell": {"a": 20.728, "b": 5.677, "c": 13.18, "beta": 93.81}, "sites": [["Sr", "4e", 0, 0.7205, 0.25], ["Sr", "8f", 0.0602, 0.2319, 0.057], ["U", "4c", 0.25, 0.25, 0], ["Te", "8f", 0.1009, 0.2759, 0.3708], ["Te", "8f", 0.1735, 0.2894, 0.6624], ["O", "8f", 0.0407, 0.4933, 0.4136], ["O", "8f", 0.0445, 0.0202, 0.3838], ["O", "8f", 0.0883, 0.3653, 0.2341], ["O", "8f", 0.0917, 0.169, 0.6343], ["O", "8f", 0.1699, 0.4752, 0.0592], ["O", "8f", 0.1929, 0.1562, 0.8965], ["O", "8f", 0.2172, 0.0517, 0.5938]], "relaxed_in": "r²SCAN", "starting_structure": "a measured one from the Crystallography Open Database"}, "ground_state": {"method": "r²SCAN", "program": "dft", "energy_above_hull_meV_per_atom": 0, "magnetic_order": "none"}, "notes_on_the_results": {"notes": ["Among the atoms of U, Vzz lies along 2 different directions.", "Where the asymmetry is near 1, Vzz's sign and axis say little.", "The remaining notes are on the crystal's structure and ground state.", "The ground state's band edges weren't searched for again with spin–orbit coupling, so its gap with that may be too wide."]}, "run_times": {"this_property": ["r²SCAN single point with electric field gradients (44 atoms, 60 k-points, 800 eV cutoff): 1.7 min on 16 vCPUs (AMD EPYC)."]}}